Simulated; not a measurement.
{"formula": "Pa3Cu2Si4", "space_group": "C2/m", "property": "plasma frequency and Fermi velocity", "method": {"name": "r²SCAN", "program": "The DFT code and BoltzTraP2 26.3.1", "known_error": "In our tests on 28 metals, its plasma frequencies missed the measured ones by 13% in the median and were mostly too high, most of all in the magnets Fe and FeSn, at 1.7 and 2.6 times the measured."}, "notes": ["BoltzTraP2 interpolated the bands from 988 irreducible k-points. The sums over the Fermi surface are at 300 K, without spin–orbit coupling. The plasma frequency is Drude's, unscreened. All electrons are taken to have one mean free path λ, which isn't calculated. Correlations that make electrons heavier are left out.", "In reality an actinide's 5f bands are much changed by spin–orbit coupling and by correlation, which are left out, so these figures are only a rough guide wherever those bands reach the Fermi level.", "These are the figures of the magnetic order that is given, and can change much with that order.", "The remaining notes are on the crystal's structure and ground state.", "Few compounds of Pa have been made, so a missing competing phase is likelier than usual.", "A partly filled 5f shell has several states in r²SCAN, and a calculation can end in one that is up to 0.1 eV per atom above the lowest, with another gap and another ranking of the magnetic orders. In our tests, r²SCAN's volumes for metals with moments on uranium, plutonium or americium ran from 6% too small to 15% too large.", "The ground state's moments on protactinium are the spins alone, without the orbital moments that spin–orbit coupling brings. The real moments on protactinium, and their order, may be quite different, and in many such metals they vanish.", "DFT can miss strong correlation in the 5f bands of protactinium, so the real states at the Fermi level may be quite different."], "caution": "The crystal's structure or ground state is in some doubt; see the notes after the results.", "structure": {"cell": {"a": 10.598, "b": 3.987, "c": 7.974, "beta": 99.82}, "sites": [["Pa", "2a", 0, 0, 0], ["Pa", "4i", 0.3359, 0, 0.3289], ["Cu", "4i", 0.3864, 0, 0.7166], ["Si", "4i", 0.0604, 0, 0.39], ["Si", "4i", 0.2808, 0, 0.9413]], "relaxed_in": "r²SCAN", "starting_structure": "a calculated one from the Alexandria database"}, "values": {"plasma_frequency_eV": 1.99, "rms_fermi_velocity_1e5_m_per_s": 1.89, "resistivity_times_mean_free_path_1e-16_ohm_m2": 26.1, "lowest_plasma_frequency_eV": 1.66, "highest_plasma_frequency_eV": 2.29, "resistivity_times_mean_free_path_along_best_axis_1e-16_ohm_m2": 20.9, "resistivity_times_mean_free_path_along_worst_axis_1e-16_ohm_m2": 35.4, "spin_polarisation_of_current_percent": -18}, "ground_state": {"method": "r²SCAN", "program": "dft", "energy_above_hull_meV_per_atom": 0, "magnetic_order": "ferromagnetic"}, "notes_on_the_results": {"notes": ["The plasma frequency is 2.29 eV along b, 1.97 at 6° from [10−1] and 1.66 at 23° from [101], with a root mean square of 1.99.", "The resistivity times λ is 20.9 × 10⁻¹⁶ Ω m² along b, 25.7 at 5° from [10−1] and 35.4 at 21° from [101], with a harmonic mean of 26.1.", "The mean plasma frequency is 1.27 eV for the majority spin and 1.53 eV for the minority spin, which add in squares. In these sums the two spins have 0.45 and 0.34 states per eV and atom, with root-mean-square velocities of 1.59 and 2.22 × 10⁵ m/s. With one relaxation time, the current's spin polarisation is 18%, in favour of the minority spin.", "The remaining notes are on the crystal's structure and ground state.", "DFT often gives a metal weak moments that the real one lacks, so this one's may not be real.", "The moments vanish in a run with spin–orbit coupling, so the magnetic order that is given may exist only without it."]}, "run_times": {"this_property": ["r²SCAN single point with band energies, 6 runs (9 atoms, 640 k-points, spin-polarised): from 21 s (bands at 134 k-points) to 56 s (bands at 396 k-points) on 16 vCPUs, summing to 4.2 min.", "BoltzTraP2, band interpolation and Boltzmann transport, 3 runs (9 atoms, 15 bands): from 5 s (134 irreducible k-points) to 9 s (988 irreducible k-points) on 4 vCPUs (Intel Xeon), summing to 20 s.", "Together these used 69 vCPU-minutes."]}}